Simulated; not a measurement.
{"formula": "CuInTiTe3", "space_group": "P2_1/m", "property": "Bader charges", "method": {"name": "r²SCAN+rVV10, with Bader's analysis of the density", "program": "our DFT code", "known_error": "In our tests on over 100 crystals, our DFT code's and VASP's mean charges of an element differed by 0.01 e in the median, and by about 0.3 e at most, in perchlorates, where our DFT code's match a calculation with all the electrons."}, "notes": ["Sites are numbered by element in the order of the structure's list, and are given only where an element's atoms differ by 0.05 e or more.", "A Bader charge is not an oxidation state: in a salt it's usually smaller, and in an alloy it also counts how the atoms share the space.", "Our own script averages the atoms' charges, and gives any maximum of the density on a bond between two like atoms of a non-metal or metalloid to those atoms.", "Electrons between the atoms, as in an electride, count as an atom's unless the density has a maximum there.", "The values leave out spin–orbit coupling.", "The remaining notes are on the crystal's structure and ground state.", "r²SCAN+rVV10 puts Cu's and Ag's filled d levels too high, so such a compound's gap is typically 0.6 to 1.1 eV too narrow, and can close."], "structure": {"cell": {"a": 8.587, "b": 3.961, "c": 9.825, "beta": 110.27}, "sites": [["Cu", "2e", 0.0784, 0.25, 0.0951], ["In", "2e", 0.2475, 0.25, 0.7603], ["Ti", "2e", 0.7061, 0.25, 0.6751], ["Te", "2e", 0.0842, 0.25, 0.3597], ["Te", "2e", 0.5433, 0.25, 0.3675], ["Te", "2e", 0.7521, 0.25, 0.9599]], "relaxed_in": "r²SCAN+rVV10", "starting_structure": "a calculated one from the Open Quantum Materials Database"}, "values": {"mean_charges_e": {"Cu": 0.14, "In": 0.6, "Ti": 1.48, "Te": -0.74}, "charges_of_unlike_sites_e": {"Te1": -0.78, "Te2": -0.83, "Te3": -0.62}, "mean_basin_volumes_Å3": {"Cu": 14.5, "In": 26.8, "Ti": 11.2, "Te": 34.8}}, "ground_state": {"method": "r²SCAN+rVV10", "program": "our DFT code", "energy_above_hull_meV_per_atom": 67, "magnetic_order": "none"}, "run_times": {"this_property": ["Our DFT code, r²SCAN+rVV10 single point with Bader charges (12 atoms, 280 k-points): 34 s on 16 vCPUs (Intel Xeon)."]}}